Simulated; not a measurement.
{"title": "Selective deposition: a molecule's loss from a full layer of OctSH [1-octanethiol] on bare Mo(110), by H₂ [hydrogen]", "notation": "A star marks what is bound to the surface. Where an atom or a bond is called the face's, it may be the layer's.", "scope": "Only a few sorts of loss were searched, and “the by-product” is whatever leaves the layer. The co-reactant has to react within the layer. Any that splits elsewhere on the metal and diffuses in is left out. No other isomer of what leaves was searched.", "series": [{"series": "Selective deposition: a molecule's loss from a layer of OctSH [1-octanethiol] on each surface, by H₂ [hydrogen]", "what_changes": "the surface"}, {"series": "Selective deposition: a molecule's loss from a layer of each inhibitor on bare Mo(110), by H₂ [hydrogen]", "what_changes": "the inhibitor"}, {"series": "Selective deposition: a molecule's loss from a layer of OctSH [1-octanethiol] on bare Mo(110), by each co-reactant", "what_changes": "the co-reactant"}], "method": {"slab": "The slab was cut from the bulk crystal, with 4 atomic layers. The lowest 2 are held at the bulk's places. Its pattern was then repeated in a wider cell. It carries a layer of C₈H₁₇S from OctSH, held by S–Mo bonds (OctSH → C₈H₁₇S* + ½ H₂), with 9 in the cell, or 5.9 per nm². Learned potentials proposed that packing, and it's full by our own criterion. For each sort of loss up to three molecules were tried, from the half that the potential finds better held (or the nearest pairs, for a disulfide), and the easiest is given. A weaker one may go sooner, and the last ones later. For this record DFT relaxed all but the 44 held atoms of the slab's 322 (Mo₈₈C₇₂H₁₅₃S₉), in a periodic cell of 12.96 by 13.34 Å at 117° (1.54 nm²) that is 35 Å high.", "dft": "Plane-wave PAW DFT, with a cutoff of 510 eV (around which the plane waves fade out), a 2×2 mesh of k-points shifted from Γ by 0.5 and 0.5 of a step, Gaussian smearing of 0.2 eV and a dipole correction. Each gas is one molecule in a box, at the same cutoff. Structures were converged on r²SCAN+rVV10's own forces, to 0.03 eV/Å unless a doubt says otherwise, by our optimiser, in which a learned potential only chooses the next point. Each energy is then a single point with a search for lower electronic states, magnetic ones included. The values in optB88-vdW, rev-vdW-DF2 and RPBE are such single points on r²SCAN+rVV10's structures, and not those methods' own minima or saddles. RPBE has no dispersion term, so can put a state that dispersion binds, as it does a large adsorbed molecule, far too high.", "search_for_poses": "The bound state is the lowest unreacted one that the searches for reactions met, so only places near the reacting sites were tried.", "search_for_reactions": "The sorts of reaction were chosen by rule, from the molecule's groups and the face's sites. Each was searched with the potential PET-MAD (PET-MAD-S 1.6, learned from r²SCAN without spin), with D3(BJ) added, from many docked starts at a few sites of each kind, by climbing from half-made bonds and by driving them. DFT followed the likeliest paths of the likeliest sorts, going by their tops and by how firmly their products are held. A product is its own path's, and a lower one may lie at another site. A saddle has a negative curvature in DFT, and was followed down on both sides. No barrier was searched for between the gas, the bound state and a path's own start. A lower path, or another reaction altogether, may exist.", "warnings": "The optimiser's points go through the program's interface for dynamics, which can warn of a trajectory's energy whenever the search jumps to an unrelated structure. A real change of electronic state at a given structure shows against its single point, and is then listed as a doubt.", "states": "All of these are r²SCAN+rVV10's, unless a key names another method. An atom's number is its place in the cell, and a bonded neighbour is any atom within about 1.3 times the sum of the covalent radii, which at a saddle can be a mere contact. Energies count from the surface before the step, with any arriving gas far away. An imaginary wavenumber is from DFT's curvature along a direction that the optimiser's model gave, so its size is a lower limit. Where a molecule has no bound empty level, its LUMO is a state of its box. The dipole is the whole cell's, and is positive where its positive end is on top. Lists of vibrations hold the other atoms still, and so can give a smaller imaginary one. Positions are those of the molecule and the atoms that hold it, with the vacuum along +z."}, "known_errors": ["This method's transition states missed our check against measurements: r²SCAN+rVV10 put 18 of 19, mostly of small molecules on silicon and metals, lower against the gas than experiments do, and was off by 0.38 eV on average (76% of their mean size, or 3.7 decades in a rate at 250 °C), and rev-vdW-DF2 by 0.30 eV (59%). A second check judged r²SCAN+rVV10's mean errors by pass marks that we fixed beforehand. Its measurements are mostly of small molecules, and its desorptions mostly of weakly bound ones, near 200 K. The 55 free-energy barriers to desorption from metals were 22% off, mostly too high, which passes, but is no better than guessing one value for all (rev-vdW-DF2 was 30% off, mostly too low, and misses). Without Au and Ag r²SCAN+rVV10's error is 32%, which would miss. The 31 on bare oxides and graphite were 18% off, which passes (rev-vdW-DF2 was 29% off, and misses). The 20 prefactors of desorption were 1.5 decades off, mostly too high, which only just passes, but is no better than guessing one value for all. The 16 free-energy barriers to a first reaction on metals were 26% off, mostly too low, which misses (rev-vdW-DF2 was 26% off, mostly too low, and misses). The 14 free-energy barriers to a layer's decomposition on metals were 51% off, mostly too high, which misses, and is no better than guessing one value for all (rev-vdW-DF2 was 50% off, and misses). The worst was four times too high, in a perfect layer that left its fragments no free site, and 3 more layers gave no value. The 10 chances that a precursor reacts at a collision were 4.2 decades off, too high in 8, which misses, and is no better than guessing one value for all (rev-vdW-DF2 was 4.0 decades off, too high in 8, and misses). About half of those references are our estimates from the dose that saturates a face, whereas the calculation is for its best site. The 12 chances that H₂ or CH₄ reacts at a collision with a metal were 1.6 decades off, too high in 12, which passes (rev-vdW-DF2 was 1.0 decades off, too high in 10, and passes). The 43 full layers' densities were 27% off, which misses. On metals the outcome was right for 42 of 43 molecules that react on heating, and 18 of 27 that leave whole, which misses. Another 5 of its slowest cases hadn't ended. No rate was checked for a precursor of Mo, Ru or Hf, on a native oxide, or for any precursor on a layer.", "Outside the rates, energies are electronic ones, extrapolated to no smearing, with no zero-point, thermal or entropy terms and no spin–orbit coupling. They hold for this slab and coverage, and the slab's size wasn't varied for this case.", "The layer is one small, perfect patch, and its neighbours' rearranging adds noise to every energy. A molecule beside a gap, a step or an earlier loss may go much sooner. One that has made further bonds to the face or to its neighbours, which this layer leaves out, may go much later.", "These are calculated steps on ideal slabs, and no forecast of whether or where a film grows, even where the methods agree. A rule that we built on such steps called 22 of 50 published cases of selective deposition rightly (44%), where always saying “no selectivity” gets 25."], "doubts": ["Some of these results are doubtful; see the notes after them."], "reactions": [{"sort": "the group's replacement by the co-reactant", "equation": "C₈H₁₇S* + H₂ → OctSH + H*", "reacting_bonds": {"where_the_path's_search_began": "at a Mo atom bonded to ten Mo and one S, for the third molecule that was tried", "bonds_to_form": ["H324–S253"], "bonds_to_break": ["H323–H324"], "pairs_that_the_search_drew_together": ["H323–Mo73"], "bonds_free_to_break_or_stay": ["S253–Mo72", "S253–Mo73", "S253–Mo77"]}, "outcome": "One saddle was found on the path.", "doubts": ["Some of these results are doubtful; see the notes after them."], "values": [{"quantity": "energy of the highest saddle, from the reactants apart", "eV": {"optB88-vdW": 0.88, "rev-vdW-DF2": 0.73, "RPBE": 1.15}}, {"quantity": "largest rise to a saddle on the path itself", "definition": "The energy of the saddle less that of the path's start.", "eV": {"r²SCAN+rVV10": 1.81, "optB88-vdW": 1.8, "rev-vdW-DF2": 1.73, "RPBE": 1.76}, "agreement": "The slab's 3 methods with dispersion span 0.08 eV, or 4% of r²SCAN+rVV10's value."}, {"quantity": "reaction energy with all the products on the surface, from the reactants apart", "eV": {"r²SCAN+rVV10": 0.16, "optB88-vdW": 0.28, "rev-vdW-DF2": 0.23, "RPBE": 0.54}, "agreement": "The slab's 3 methods with dispersion agree on the sign, and span 0.12 eV, or 75% of r²SCAN+rVV10's value. RPBE, without dispersion, has the same sign as r²SCAN+rVV10."}, {"quantity": "reaction energy with the by-product in the gas, from the reactants apart", "eV": {"r²SCAN+rVV10": 2.83, "optB88-vdW": 3.13, "rev-vdW-DF2": 2.64, "RPBE": -0.82}, "agreement": "The slab's 3 methods with dispersion agree on the sign, and span 0.49 eV, or 17% of r²SCAN+rVV10's value. RPBE, without dispersion, has the opposite sign to r²SCAN+rVV10."}, {"quantity": "desorption energy of the by-product, which includes the surface's relaxation afterwards, with no barrier searched for"}], "states": [{"state": "the path's start", "is": "a minimum", "energy_eV": -1.19, "lengths_Å": {"H324–S253": 3.44, "H323–H324": 2.77, "H323–Mo73": 1.95, "S253–Mo72": 2.47, "S253–Mo73": 2.71, "S253–Mo77": 2.42}, "bonded_neighbours_Å": {"Mo72": "S253 2.47, S97 3.00, 10 Mo at 2.71 to 3.19", "Mo73": "H324 1.92, H323 1.95, 10 Mo at 2.63 to 3.17, S253 2.71", "Mo77": "S253 2.42, 10 Mo at 2.62 to 3.18", "S253": "C252 1.86, Mo77 2.42, Mo72 2.47, Mo73 2.71", "H323": "Mo73 1.95, Mo74 1.95, Mo78 1.99", "H324": "Mo69 1.85, Mo73 1.92, Mo70 2.03"}, "bader_charges_e": {"Mo72": 0.29, "Mo73": 0.39, "Mo77": 0.2, "S253": -0.61, "H323": -0.46, "H324": -0.45, "sum over the atoms from the gas": -0.91}, "work_function_eV": 2.65, "dipole_e_Å": 1.85, "other_bonds_since_the_reactants": "Mo69–H324, Mo70–H324, Mo73–H324, Mo74–H323 and Mo78–H323 formed"}, {"state": "the saddle", "is": "a saddle", "lengths_Å": {"H324–S253": 1.59, "H323–H324": 2.16, "H323–Mo73": 1.93, "S253–Mo72": 2.37, "S253–Mo73": 2.58, "S253–Mo77": 2.34}, "angles_deg": {"H323–H324–S253": 110, "Mo72–S253–H324": 102, "Mo73–S253–H324": 50, "Mo77–S253–H324": 122}, "imaginary_wavenumber_per_cm": 598, "bonded_neighbours_Å": {"Mo72": "S253 2.37, S97 2.91, 10 Mo at 2.67 to 3.21", "Mo73": "H323 1.93, H324 1.98, S253 2.58, 10 Mo at 2.70 to 3.17", "Mo77": "S253 2.34, 10 Mo at 2.62 to 3.16", "S253": "H324 1.59, C252 1.85, Mo77 2.34, Mo72 2.37, Mo73 2.58", "H323": "Mo73 1.93, Mo74 1.96, Mo78 2.00", "H324": "S253 1.59, Mo73 1.98"}, "bader_charges_e": {"Mo72": 0.28, "Mo73": 0.28, "Mo77": 0.17, "S253": -0.47, "H323": -0.46, "H324": -0.1}, "work_function_eV": 2.47, "dipole_e_Å": 2.01, "other_bonds_since_the_reactants": "Mo74–H323 and Mo78–H323 formed"}, {"state": "the path's end", "is": "a minimum", "energy_eV": 0.16, "lengths_Å": {"H324–S253": 1.37, "H323–H324": 2.61, "H323–Mo73": 1.94, "S253–Mo72": 2.43, "S253–Mo73": 3.07, "S253–Mo77": 2.4}, "bonded_neighbours_Å": {"Mo72": "S253 2.43, 10 Mo at 2.73 to 3.17", "Mo73": "H323 1.94, 10 Mo at 2.59 to 3.12", "Mo77": "S253 2.40, 10 Mo at 2.63 to 3.18", "S253": "H324 1.37, C252 1.84, Mo77 2.40, Mo72 2.43", "H323": "Mo73 1.94, Mo78 1.98, Mo74 2.00", "H324": "S253 1.37"}, "bader_charges_e": {"Mo72": 0.22, "Mo73": 0.18, "Mo77": 0.15, "S253": -0.26, "H323": -0.48, "H324": -0.03}, "work_function_eV": 2.55, "dipole_e_Å": 1.94, "other_bonds_since_the_reactants": "Mo74–H323 and Mo78–H323 formed"}, {"state": "the surface after the step", "is": "a minimum", "lengths_Å": {"H323–Mo73": 1.94}, "bonded_neighbours_Å": {"Mo72": "10 Mo at 2.65 to 3.15", "Mo73": "H323 1.94, 10 Mo at 2.62 to 3.14", "Mo77": "10 Mo at 2.62 to 3.17", "H323": "Mo73 1.94, Mo78 1.97, Mo74 2.00"}, "bader_charges_e": {"Mo72": 0.03, "Mo73": 0.12, "Mo77": -0.05, "H323": -0.48}, "work_function_eV": 2.71, "dipole_e_Å": 1.81, "other_bonds_since_the_reactants": "Mo74–H323 and Mo78–H323 formed"}, {"state": "the leaving gas", "is": "a molecule of C₈H₁₈S", "lengths_Å": {"H324–S253": 1.34}, "bonded_neighbours_Å": {"S253": "H324 1.34, C252 1.82", "H324": "S253 1.34"}, "bader_charges_e": {"S253": 0.0, "H324": -0.06}, "homo_lumo_gap_eV": {"r²SCAN+rVV10": 5.44}}], "vibrations_at_its_top": {"method": "r²SCAN+rVV10, harmonic, with imaginary wavenumbers written as negative", "moving_atoms": "C8H19MoS", "zero_point_energy_less_the_reactants_eV": 0.06, "wavenumbers_per_cm": [3100, 3088, 3086, 3064, 3055, 3045, 3028, 3025, 3020, 3014, 3013, 3012, 3005, 3000, 2990, 2988, 2982, 1496, 1492, 1487, 1484, 1476, 1468, 1463, 1462, 1441, 1395, 1384, 1382, 1364, 1358, 1333, 1328, 1326, 1321, 1305, 1290, 1283, 1245, 1239, 1203, 1199, 1139, 1137, 1080, 1077, 1072, 1068, 1045, 1034, 1027, 1008, 997, 929, 920, 899, 845, 775, 744, 731, 729, 680, 590, 488, 444, 402, 316, 294, 259, 257, 243, 205, 192, 190, 179, 169, 151, 147, 141, 136, 127, 107, 105, 97, 86, 75, -603]}, "positions_Å": {"the saddle": "Mo72 1.61 10.86 12.67; Mo73 1.15 8.13 12.69; Mo74 0.80 5.34 12.77; Mo77 -1.14 10.20 12.58; Mo78 -1.59 7.51 12.65; C245 3.44 11.33 24.35; C246 2.53 11.74 23.20; C247 2.72 10.88 21.95; C248 1.82 11.30 20.80; C249 2.03 10.48 19.53; C250 1.08 10.86 18.41; C251 1.31 10.11 17.10; C252 0.18 10.44 16.14; S253 0.31 9.88 14.39; H254 3.30 11.98 25.22; H255 4.49 11.39 24.06; H256 3.25 10.30 24.67; H257 1.48 11.67 23.52; H258 2.70 12.79 22.95; H259 2.53 9.83 22.20; H260 3.77 10.94 21.64; H261 1.99 12.36 20.57; H262 0.77 11.22 21.11; H263 1.91 9.41 19.77; H264 3.07 10.60 19.19; H265 0.05 10.68 18.75; H266 1.15 11.94 18.23; H267 2.27 10.40 16.66; H268 1.35 9.04 17.28; H269 0.08 11.51 15.98; H270 -0.77 10.05 16.50; H323 0.02 6.89 13.66; H324 1.07 8.51 14.64", "the surface after the step": "Mo72 1.52 10.76 12.65; Mo73 1.17 8.13 12.59; Mo74 0.80 5.35 12.76; Mo77 -1.10 10.25 12.58; Mo78 -1.54 7.57 12.67; H323 0.05 6.97 13.67"}, "notes_on_the_results": {"doubts": ["At the path's start H323–H324 parted already. No saddle was located for that, and one may lie higher."]}}], "rates": {"about": "Rates are by transition-state theory, from each named method's energies on r²SCAN+rVV10's structures, with a value for each temperature. The spread is the range of the methods' logarithms. rev-vdW-DF2 and optB88-vdW are close kin, so their agreement shows little. Gases are ideal, with their translation, rigid rotation, symmetry number and spin. Calculated vibrations are r²SCAN+rVV10's harmonic ones, of the whole molecule and of the surface's light atoms that it engages. A small imaginary one counts as real, and any under 50 cm⁻¹ is raised to that. Every site is taken to cover 0.2 nm², to match the calculated one, to ignore its neighbours and to trap each molecule that strikes it while it's empty. Desorption follows from that by detailed balance. “At once” marks a constant over kT/h, about 10¹³ s⁻¹, where this theory fails and no spread is given. A reaction's rate is how fast an unreacted site is converted for good, if that were its only reaction. A layer's group that leaves as a molecule counts as lost only once it's in the gas. The rate includes the wait for a molecule, so it can't exceed the collisions, and methods that all reach that limit may still differ on the barrier. Tunnelling, other conformers and a weakly bound molecule's free gliding are left out, so the spread isn't the whole error. These are single steps on an ideal face, and not rates of growth.", "celsius": [150, 250, 350, 450], "gas_pressure_Pa": 10, "log10_collisions_with_a_site_per_second": [5.3, 5.2, 5.2, 5.1], "reactions": [{"equation": "C₈H₁₇S* + H₂ → OctSH + H*", "note": "Its path passes through a minimum at -1.19 eV in r²SCAN+rVV10, and its rate includes the wait there, with another state's vibrations standing in for that minimum's.", "vibrations": "calculated", "desorption_of_its_by_product": {"log10_prefactor_per_second_at_250_C": 21.3, "arrhenius_activation_energy_eV_at_250_C": {"r²SCAN+rVV10": 2.57, "rev-vdW-DF2": 2.31, "optB88-vdW": 2.75}, "log10_rate_constant_per_second": {"r²SCAN+rVV10": [-9.4, -3.5, 0.4, 3.3], "rev-vdW-DF2": [-6.2, -1.0, 2.6, 5.1], "optB88-vdW": [-11.5, -5.2, -1.0, 2.0], "spread": [5.3, 4.2, 3.6, 3.1]}}, "log10_chance_that_a_colliding_molecule_reacts_before_it_leaves": {"r²SCAN+rVV10": [-28.4, -21.9, -17.6, -14.5], "rev-vdW-DF2": [-26.1, -20.1, -16.0, -13.1], "optB88-vdW": [-31.9, -24.8, -20.0, -16.5], "spread": [5.8, 4.7, 4.0, 3.4]}, "log10_rate_per_site_per_second": {"r²SCAN+rVV10": [-26.6, -17.5, -12.4, -9.3], "rev-vdW-DF2": [-22.2, -14.9, -10.8, -8.0], "optB88-vdW": [-27.2, -19.6, -14.8, -11.4], "spread": [5.0, 4.7, 4.0, 3.4]}}]}, "notes_on_the_results": {"doubts": ["The layer is crowded, in that its weakest molecule gains 0.5 eV less than a lone one in r²SCAN+rVV10. Any one molecule's loss can relieve that, so a fast loss may only thin the layer.", "No bound state of the whole molecule was found."]}, "run_times": ["r²SCAN+rVV10 relaxation, with the learned potential PET-MAD choosing the steps, 5 runs (322 to 324 atoms): 137 to 1,013 s each on 32 vCPUs (AMD EPYC, Intel Xeon).", "r²SCAN+rVV10 single point, with a search for lower electronic states, 11 runs (322 to 324 atoms): 840 to 3,760 s each on 32 vCPUs (AMD EPYC, Intel Xeon).", "r²SCAN+rVV10 relaxation of a molecule in the DFT code, with the learned potential PET-MAD choosing the steps, 2 runs (2 to 27 atoms): 15 to 121 s each on 8 vCPUs (AMD EPYC, Intel Xeon).", "r²SCAN+rVV10 single point of a molecule in the DFT code, with a search for lower electronic states, 2 runs (2 to 27 atoms): 15 to 113 s each on 8 vCPUs (AMD EPYC, Intel Xeon).", "search for the step's paths with the learned potential PET-MAD and D3(BJ) (324 atoms): 13,815 s on 32 vCPUs (Intel Xeon).", "r²SCAN+rVV10 search for saddles and their ends in the DFT code, with the learned potential PET-MAD choosing the steps, 6 runs (324 atoms): 4,062 to 24,057 s each on 32 vCPUs (AMD EPYC, Intel Xeon).", "r²SCAN+rVV10 relaxation, with the learned potential PET-MAD choosing the steps, 3 runs (297 atoms): 664 to 1,301 s each on 16 vCPUs (Intel Xeon).", "r²SCAN+rVV10 single point, with a search for lower electronic states, 3 runs (297 atoms): 3,158 to 5,369 s each on 16 vCPUs (Intel Xeon).", "r²SCAN+rVV10 relaxation of a molecule in the DFT code, with the learned potential PET-MAD choosing the steps (27 atoms): 53 s on 16 vCPUs (Intel Xeon).", "r²SCAN+rVV10 single point of a molecule in the DFT code, with a search for lower electronic states (27 atoms): 86 s on 16 vCPUs (Intel Xeon).", "anneals by molecular dynamics, and relaxations with a learned potential, and not DFT, 2 runs (297 atoms): 46 to 77 s each on one shared H100.", "rev-vdW-DF2 single point of a molecule in the DFT code, with a search for lower electronic states, 2 runs (2 to 27 atoms): 9 to 62 s each on 8 vCPUs (AMD EPYC, Intel Xeon).", "optB88-vdW single point of a molecule in the DFT code, with a search for lower electronic states, 2 runs (2 to 27 atoms): 10 to 59 s each on 8 vCPUs (AMD EPYC, Intel Xeon).", "RPBE single point of a molecule in the DFT code, with a search for lower electronic states, 2 runs (2 to 27 atoms): 5 to 33 s each on 8 vCPUs (AMD EPYC, Intel Xeon).", "rev-vdW-DF2 single point of a molecule in the DFT code, with a search for lower electronic states (27 atoms): 64 s on 16 vCPUs (Intel Xeon).", "optB88-vdW single point of a molecule in the DFT code, with a search for lower electronic states (27 atoms): 100 s on 16 vCPUs (Intel Xeon).", "RPBE single point of a molecule in the DFT code, with a search for lower electronic states (27 atoms): 33 s on 16 vCPUs (Intel Xeon).", "rev-vdW-DF2 single point, with a search for lower electronic states, 2 runs (297 to 322 atoms): 403 to 481 s each on 32 vCPUs (AMD EPYC).", "optB88-vdW single point, with a search for lower electronic states, 2 runs (297 to 322 atoms): 423 to 510 s each on 32 vCPUs (AMD EPYC).", "RPBE single point, with a search for lower electronic states (322 atoms): 659 s on 32 vCPUs (AMD EPYC).", "rev-vdW-DF2 single points on 4 structures in the DFT code, with a search for lower electronic states, 2 runs (324 atoms): 1,904 to 2,115 s each on 32 vCPUs (AMD EPYC).", "optB88-vdW single points on 4 structures in the DFT code, with a search for lower electronic states, 2 runs (324 atoms): 2,017 to 3,136 s each on 32 vCPUs (AMD EPYC, Intel Xeon).", "RPBE single points on 4 structures in the DFT code, with a search for lower electronic states, 2 runs (324 atoms): 2,364 to 2,522 s each on 32 vCPUs (AMD EPYC).", "a run of the DFT code that needed more memory, 2 runs (297 atoms): 777 to 1,323 s each on 16 vCPUs (Intel Xeon).", "RPBE single point, with a search for lower electronic states (297 atoms): 1,608 s on 16 vCPUs (Intel Xeon).", "r²SCAN+rVV10 force constants by finite differences in the DFT code, 9 runs (322 to 324 atoms): 1,970 to 8,221 s each on 32 vCPUs (AMD EPYC, Intel Xeon).", "r²SCAN+rVV10 force constants by finite differences in the DFT code (2 atoms): 29 s on 8 vCPUs (AMD EPYC).", "r²SCAN+rVV10 force constants by finite differences in the DFT code, 2 runs (27 to 297 atoms): 872 to 1,799 s each on 16 vCPUs (Intel Xeon)."]}